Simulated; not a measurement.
{"step": "Si• + NH₃ → Si–NH₂ + H", "site": "a dangling bond on Si, backed by two N and one O", "place": "3.4 Å into the amorphous Si₂N₂O from interface 2, Si(001) under Si₂N₂O", "stack": "Si₂N₂O on Si(001)", "series": ["a molecule that passivates one dangling bond and frees an H atom (at H176, a dangling bond on Si, backed by two N and one O) in a stack of Si₂N₂O on Si(001), by the molecule", "the step X• + NH₃ → X–NH₂ + H (X is the site's own atom), at the dangling bonds in a stack of Si₂N₂O on Si(001)"], "model": "The clean cell has 244 atoms and is 11.5 × 11.5 Å in the plane. It repeats 18 Å of Si and 10 Å of amorphous Si₂N₂O, with no vacuum. In the plane the Si has r²SCAN's lattice constant (a = 5.444 Å). The film is one small, fully bonded network of about 2.9 g/cm³, which stands in for the glass. The channel's atoms with one, two and three bonds to O or N number 2, 6 and 1 at interface 1, and 2, 6 and 1 at interface 2. The cell is one of 48 networks that were annealed by switching bonds under a model of springs, with eight H atoms on chosen sorts of site. The learned potential PET-MAD relaxed the lowest, and r²SCAN chose among eight for a low energy, a clean gap, a small field in the channel and a usual density. The first choice broke bonds as it aged, and this is a later one. The cell was aged until 47 anneals and pushes with PET-MAD proposed nothing that r²SCAN put 0.01 eV lower. r²SCAN then relaxed its atoms and its period. A real interface has many local structures, and this is only one.", "method": "Plane-wave PAW DFT in our DFT code, with waves that fade out about a cutoff of 510 eV and end at 561, the one k-point (¼, ¼, ¼) and 0.01 eV of Gaussian smearing. A model of springs sketched routes for this step, with its possible partners and the sides from which they meet. PET-MAD and another learned potential followed those, and proposed 6 routes. The meta-GGA r²SCAN took a single point at each one's top, and relaxed the ends of each, with all atoms free in a fixed lattice. It ran a climbing-image nudged elastic band of five inner images on 3 of them, and the one with about the lowest top is given, with a preference for the named bonds and for low ends. The screened hybrid HSE06 then relaxed that route's ends and band again. The values in the double range-separated hybrid HISS and the long-range corrected hybrid LC-ωPBE are single points on HSE06's structures. The values in r²SCAN+rVV10 and the GGA RPBE are single points on r²SCAN's structures. The periodic images of each stage's fitted dipole are removed by this study's own model of layered dielectrics. Every functional's start, top and end were solved with a search for lower electronic states. This is one step at one site of one model, and another mechanism can be lower. The energies have no vibrations, tunnelling or temperature.", "known_errors": "Against 10 measured activation energies of H₂'s reaction with dangling bonds and of the H's loss, with zero-point terms, HSE06 was 0.35 eV off on average (16% of their size). That missed our marks, but beat predicting no change between like cases. The others' mean misses were: HISS 0.36 eV (17%), r²SCAN 0.39 eV (18%). At the Si and Ge of a channel, its barriers counted from H₂ in the gas were on average 0.33 eV too low (21%), and its energies to free an H atom 0.48 eV too high (18%). Some of the measured barriers count from H₂ dissolved in the oxide, which could move that first error by 0.1 eV (6%) either way. Those are all in Si, SiGe, SiC or SiO₂, and no other material's, passivant's or step's energy was checked. In 162 cases drawn at random, a wider search from another seed found a top over 0.1 eV lower in r²SCAN for 11, by up to 1.05 eV (65% of its barrier). In 124 cases, VASP's r²SCAN barrier on the same structures differed by 0.01 eV on average (0.9%). A site alone was relaxed once from the clean stack's structure, with no search for lower forms. ", "notes": ["In HSE06 and r²SCAN the step between the relaxed ends differs from its name, as Si193–N245 also forms and Si175–N245 is bonded at both ends.", "In HSE06 and r²SCAN the H that is given off ends bonded to Si10, and not as a free atom.", "In HSE06 the program warned that an end may lie above its minimum, which would make the barrier from it too low.", "In HSE06, HISS, LC-ωPBE, r²SCAN, r²SCAN+rVV10 and RPBE the start has an electron in the stack's own bands, or on atoms further from the site. Its energy then may depend on this thin cell, so no barrier or reaction energy uses it.", "In HSE06, HISS and LC-ωPBE the end has spin or a change of bonds elsewhere in the stack. Its energy then depends on this thin cell, so no barrier or reaction energy uses it.", "In RPBE the end has a hole in the stack's own bands, or on atoms further from the site. Its energy then may depend on this thin cell, so no barrier or reaction energy uses it."], "conventions": "The reaction energy is the end's less the start's. Each is this route's own local minimum, with the reactants or the products side by side, and their lowest form can lie well under it. Atoms keep their numbers in the clean stack, but for added ones and the site's own H, which follow those, and z runs across the layers. Each near atom is given in one periodic image, so a bond may cross the cell's edge. An IAO charge is an atom's charge in our DFT code's intrinsic atomic orbitals.", "bonds_in_HSE06": {"broken": ["Si10–Si19", "N245–H248"], "formed": ["Si10–H248", "Si193–N245"]}, "reverse_barrier_eV": {"r²SCAN": 1.28, "r²SCAN+rVV10": 1.26}, "eV over the neutral dangling bond alone and NH₃ in the gas": {"top": {"HSE06": 1.87, "HISS": 1.83, "LC-ωPBE": 1.96, "r²SCAN": 1.58, "r²SCAN+rVV10": 1.28, "RPBE": 2.62}, "end": {"r²SCAN": 0.3, "r²SCAN+rVV10": 0.02}}, "paths": {"HSE06": {"distance_along_it_angstrom": [0.0, 1.36, 2.45, 4.36, 5.99, 7.41, 9.19], "uncorrected_energy_eV": [0.0, -0.02, 1.64, 0.8, 0.36, 0.53, 0.34], "lengths_angstrom": {"Si10–Si19": [2.4, 2.4, 2.4, 2.33, 2.33, 2.38, 3.06], "Si10–H248": [3.45, 3.49, 2.86, 2.01, 1.85, 1.65, 1.52], "Si175–N245": [1.81, 1.81, 1.73, 1.66, 1.76, 1.76, 1.76], "Si193–N245": [3.15, 3.13, 3.17, 2.88, 2.02, 1.97, 1.97], "N245–H248": [1.03, 1.02, 1.58, 3.54, 4.34, 4.18, 4.08]}}, "r²SCAN": {"distance_along_it_angstrom": [0.0, 0.96, 2.01, 3.16, 3.72, 4.67, 5.83], "uncorrected_energy_eV": [0.0, 1.52, 0.92, 0.52, 0.43, 0.54, 0.23], "lengths_angstrom": {"Si10–Si19": [2.4, 2.41, 2.37, 2.34, 2.33, 2.47, 2.94], "Si10–H248": [3.43, 2.82, 2.19, 2.2, 2.01, 1.62, 1.53], "Si175–N245": [1.82, 1.72, 1.65, 1.76, 1.76, 1.76, 1.76], "Si193–N245": [3.14, 3.09, 2.81, 2.03, 1.99, 1.98, 1.98], "N245–H248": [1.03, 1.57, 2.72, 3.35, 3.79, 3.62, 4.05]}}}, "hydrogen's_vibrations_in_r²SCAN": {"moving_atoms_with_all_others_held": ["H248"], "harmonic_modes_per_cm": {"start": [1145, 1208, 3224], "top": ["606i", 702, 774], "end": [609, 628, 1914]}, "zero_point_energy_to_add_eV": {"barrier": {"H": -0.254, "D": -0.18}, "reverse_barrier": {"H": -0.104, "D": -0.073}, "reaction_energy": {"H": -0.15, "D": -0.106}}}, "rates": {"about": "Estimates as (kT/h) exp(−barrier/kT), with any zero-point term above, and with no entropy or tunnelling. They are for atoms that already lie as at that end, so the supply of a reactant isn't in them. A barrier under 0.15 eV has none, nor has a path with no top between its ends, or an end that is held or that lies over a dip. The isotope ratio is from the harmonic partition functions of the modes above. An error of 0.1 eV is a factor of 18 at 125 °C, and of 6 at 400 °C.", "reverse at 125 °C": {"log10_per_second": {"r²SCAN": -2.0, "r²SCAN+rVV10": -1.7}, "spread_in_decades": 0.3, "rate_over_that_with_D_for_every_moving_H": 2.6}, "reverse at 400 °C": {"log10_per_second": {"r²SCAN": 4.3, "r²SCAN+rVV10": 4.5}, "spread_in_decades": 0.2, "rate_over_that_with_D_for_every_moving_H": 1.8}}, "electrons_in_HSE06": {"gap of Si, eV": 1.13, "start": {"iao_charges": {"N245": -0.69, "H246": 0.35, "H247": 0.33, "H248": 0.34, "Si175": 1.61}, "hirshfeld_spins": {"Si7": 0.02, "Si22": 0.02, "Si5": 0.01, "Si2": 0.01}}, "top": {"iao_charges": {"N245": -0.81, "H246": 0.32, "H247": 0.3, "H248": 0.01, "Si175": 1.57}, "hirshfeld_spins": {"H248": 0.3, "N245": 0.16, "Si4": 0.13, "Si10": 0.07}, "localised orbitals over the valence edge of Si": [{"eV": 0.34, "spin": "up", "filling": 1.0, "largest_shares": {"H248": 0.31, "N245": 0.14, "Si10": 0.08, "Si4": 0.06}}]}, "end": {"iao_charges": {"N245": -0.85, "H246": 0.34, "H247": 0.32, "H248": -0.09, "Si175": 1.6}, "hirshfeld_spins": {"Si19": 0.39, "Si10": 0.08}}}, "ends_in_HSE06": {"start": [{"atom": "N245", "bonds_angstrom": {"H247": 1.012, "H246": 1.017, "H248": 1.025, "Si175": 1.815}, "bond_angles_degrees": [99.5, 105.2, 106.7, 110.6, 111.3, 121.6]}, {"atom": "H246", "bonds_angstrom": {"N245": 1.017}}, {"atom": "H247", "bonds_angstrom": {"N245": 1.012}}, {"atom": "H248", "bonds_angstrom": {"N245": 1.025}}, {"atom": "Si175", "bonds_angstrom": {"N151": 1.667, "O232": 1.674, "N160": 1.74, "N245": 1.815}, "bond_angles_degrees": [86.0, 93.3, 105.7, 114.4, 127.3, 129.6]}], "end": [{"atom": "N245", "bonds_angstrom": {"H246": 1.019, "H247": 1.024, "Si175": 1.759, "Si193": 1.974}, "bond_angles_degrees": [99.9, 100.9, 102.0, 104.6, 109.1, 136.5]}, {"atom": "H246", "bonds_angstrom": {"N245": 1.019}}, {"atom": "H247", "bonds_angstrom": {"N245": 1.024}}, {"atom": "H248", "bonds_angstrom": {"Si10": 1.52}}, {"atom": "Si175", "bonds_angstrom": {"O232": 1.661, "N151": 1.672, "N160": 1.732, "N245": 1.759}, "bond_angles_degrees": [95.7, 104.8, 107.0, 108.3, 117.6, 121.1]}]}, "near_atoms_in_HSE06_angstrom": {"start": {"H248": [0.13, -0.68, -0.63], "N245": [0.08, -0.16, -1.51], "H247": [-0.91, 0.01, -1.65], "H246": [0.57, 0.72, -1.36], "Si4": [-0.39, 1.63, 1.68], "O229": [0.67, 2.06, 0.46], "N144": [0.35, -2.76, 0.05], "Si10": [0.15, -0.45, 2.81], "Si214": [-2.32, 1.65, -0.72], "Si175": [0.7, -1.43, -2.65], "O243": [-1.19, 1.97, -1.81], "O242": [-2.75, 0.06, -1.08], "Si2": [-0.34, -2.51, 1.68], "O232": [2.08, -1.43, -1.7], "N160": [-0.73, -2.4, -2.51], "Si198": [1.97, -2.7, -0.65], "Si218": [1.25, 3.49, -0.13], "Si192": [-0.17, -3.58, -1.4], "O233": [3.76, 1.17, 0.18], "O225": [3.06, -2.64, 0.48], "Si193": [-0.89, 2.18, -3.39], "N164": [2.41, 3.08, -1.33], "O222": [-0.53, 0.77, -4.11], "Si181": [-3.99, -0.44, -2.02], "N151": [0.99, -1.27, -4.28], "N162": [1.51, -3.82, -1.89], "N126": [0.51, 3.17, -3.35], "Si22": [2.16, -0.51, 4.14], "Si19": [-1.65, -0.52, 4.39], "Si201": [-2.11, -2.46, -3.57], "Si186": [0.75, 0.27, -4.94], "Si195": [1.43, -2.38, -5.51]}, "top, those over 0.1 Å from the start": {"H248": [0.0, 0.0, 0.0], "N245": [0.47, 0.08, -1.51], "H247": [-0.19, 0.81, -1.68], "H246": [1.36, 0.5, -1.27], "Si4": [-0.35, 1.48, 1.53], "O229": [0.74, 2.15, 0.47], "Si175": [0.7, -1.27, -2.56], "O232": [2.15, -1.56, -1.76], "N160": [-0.73, -2.3, -2.46], "O222": [-0.58, 0.81, -4.21], "N162": [1.49, -3.92, -1.84]}, "end, those over 0.1 Å from the start": {"H248": [1.58, -0.38, 1.32], "N245": [-0.08, 0.36, -2.34], "H247": [-0.9, 0.09, -1.79], "H246": [0.55, 0.79, -1.66], "O229": [0.63, 2.15, 0.45], "Si10": [0.51, -0.43, 2.41], "Si175": [0.53, -1.23, -2.76], "O243": [-1.26, 2.29, -1.74], "O242": [-2.68, 0.13, -1.14], "O232": [1.76, -1.24, -1.65], "N160": [-0.8, -2.3, -2.5], "Si198": [1.85, -2.58, -0.68], "O225": [3.03, -2.53, 0.38], "Si193": [-0.76, 1.94, -3.3], "O222": [-0.56, 1.08, -4.73], "N151": [0.85, -1.25, -4.4], "N126": [0.58, 3.11, -3.3], "Si19": [-1.73, -0.52, 4.48], "Si186": [0.76, 0.29, -5.11]}}, "other_routes_in_r²SCAN": ["Its top lies 0.02 eV under the given one's, and in it Si10–N245 also breaks, N162–Si175 also breaks and Si193–N245 also forms.", "Its top lies 0.20 eV over the given one's, and in it Si4–N245 also breaks."], "run_times": ["r²SCAN relaxation in our DFT code (244 atoms): 43 s on 16 vCPUs (AMD EPYC).", "r²SCAN single point with a search for lower states in our DFT code, 2 runs (243 to 244 atoms): 87 to 179 s each on 16 vCPUs (AMD EPYC).", "sketches of the reaction's routes from a model of springs: 5 s on 2 vCPUs (AMD EPYC).", "searches for saddles and their ends with a learned potential, and not DFT (247 atoms): 111 s on one shared H100.", "r²SCAN single point in our DFT code, 6 runs (247 atoms): 63 to 123 s each on 16 vCPUs (AMD EPYC, Intel Xeon 6975P-C).", "r²SCAN relaxation of a reaction's end in our DFT code, 13 runs (243 to 247 atoms): 123 to 1,252 s each on 16 vCPUs (AMD EPYC, AMD EPYC 9R45, Intel Xeon).", "search of the reaction's routes with the learned potential PET-MAD (247 atoms): 1,507 s on 16 vCPUs (AMD EPYC).", "r²SCAN elastic band in our DFT code, 3 runs (247 atoms): 100 to 141 s each on one H100.", "r²SCAN single point with a search for lower states in our DFT code, 3 runs (247 atoms): 11 to 14 s each on one H100.", "HSE06 relaxation in our DFT code (244 atoms): 251 s on 16 vCPUs (AMD EPYC).", "HSE06 single point with a search for lower states in our DFT code (244 atoms): 364 s on 32 vCPUs (AMD EPYC).", "HSE06 relaxation of a reaction's end in our DFT code, 3 runs (243 to 247 atoms): 20 to 23 s each on one H100.", "HSE06 elastic band in our DFT code (247 atoms): 327 s on one H100.", "HSE06 single point with a search for lower states in our DFT code, 4 runs (243 to 247 atoms): 29 to 42 s each on one H100.", "HISS single point with a search for lower states in our DFT code, 4 runs (243 to 247 atoms): 43 to 64 s each on one H100.", "HISS single point with a search for lower states in our DFT code (244 atoms): 365 s on 32 vCPUs (AMD EPYC).", "RPBE single point with a search for lower states in our DFT code, 3 runs (247 atoms): 11 to 13 s each on one H100.", "RPBE single point with a search for lower states in our DFT code, 2 runs (243 to 244 atoms): 56 to 166 s each on 16 vCPUs (AMD EPYC).", "r²SCAN+rVV10 single point with a search for lower states in our DFT code, 3 runs (247 atoms): 14 to 15 s each on one H100.", "r²SCAN+rVV10 single point with a search for lower states in our DFT code, 2 runs (243 to 244 atoms): 101 to 221 s each on 16 vCPUs (AMD EPYC).", "LC-ωPBE single point with a search for lower states in our DFT code, 4 runs (243 to 247 atoms): 60 to 137 s each on one H100.", "LC-ωPBE single point with a search for lower states in our DFT code (244 atoms): 57 s on one H200.", "r²SCAN displacements of hydrogen in our DFT code, 3 runs (247 atoms): 253 to 628 s each on 16 vCPUs (AMD EPYC, AMD EPYC 9R45, Intel Xeon)."]}